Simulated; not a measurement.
{"formula": "Y2HfInN", "space_group": "P4/mmm", "property": "relaxed structure and formation energy", "method": {"name": "r²SCAN", "program": "dft", "known_error": "On compounds other than oxides and halides in our tests, it missed measured formation enthalpies by 0.06 eV per atom and volumes by 1.6% on average. Its competing phases and elements may have used any of our builds. Put on one zero, their energies agreed within 0.13 meV per atom in nine of ten, but about one magnetic run in fifty ended in another state."}, "notes": ["A learned potential took the relaxation's first steps, and DFT finished it. No distortion of lower symmetry was looked for, except any that an order of spins or orbitals brings, so the crystal may be unstable against one.", "The values with spin–orbit coupling rest on a further run, with no atom moved and the spins started along c. All the others leave it out.", "The hull is built from a list of measured and predicted phases of these elements, in the same method. Most of those were relaxed by a learned potential and then loosely by DFT, which in a few left the potential's cell as it was.", "In our tests the cohesive energies of 22 transition metals missed by 0.4 eV per atom on average, and a compound carries its elements' errors in proportion.", "The states at the Fermi level are averaged over about 0.1 eV.", "Our list of phases has no other structure of this formula, so none was compared.", "r²SCAN can give a metal moments that are too large, or that the real one lacks, and can choose the wrong order."], "caution": "Some of these results are doubtful; see the notes after them.", "structure": {"cell": {"a": 4.867, "c": 4.385}, "sites": [["Y", "2e", 0, 0.5, 0.5], ["Hf", "1a", 0, 0, 0], ["In", "1c", 0.5, 0.5, 0], ["N", "1b", 0, 0, 0.5]], "relaxed_in": "r²SCAN", "before_relaxation": {"source": "a calculated one from the Alexandria database", "space_group": "P4/mmm", "cell": {"a": 4.868, "c": 4.419}, "sites": [["Y", "2e", 0, 0.5, 0.5], ["Hf", "1a", 0, 0, 0], ["In", "1c", 0.5, 0.5, 0], ["N", "1b", 0, 0, 0.5]]}}, "values": {"formation_energy_eV_per_atom": -1.015, "energy_above_hull_meV_per_atom": 112, "cohesive_energy_eV_per_atom": 5.37, "band_gap_eV": 0.0, "states_at_fermi_level_per_eV_per_atom": 0.54, "unenhanced_sommerfeld_coefficient_mJ_per_K2_per_mol_of_atoms": 1.27, "density_g_per_cm3": 7.76, "volume_Å3_per_atom": 20.77, "magnetic_order": "ferromagnetic", "kind_of_order_is_decided_in_this_method": false, "net_moment_μB_per_formula_unit": 0.81, "formation_energy_with_spin_orbit_eV_per_atom": -1.016, "band_gap_with_spin_orbit_eV": 0.0, "states_at_fermi_level_with_spin_orbit_per_eV_per_atom": 0.56, "dimensions_of_bonding": 3, "is_polar": false, "nearest_neighbours_Å": {"Hf–N": 2.19, "Y–N": 2.43, "Y–In": 3.28}, "neighbours": {"Y": "2 N at 2.43 Å (180° apart), 4 Hf at 3.28 Å, 4 In at 3.28 Å and 4 Y at 3.44 Å", "Hf": "2 N at 2.19 Å (180° apart), 8 Y at 3.28 Å and 4 In at 3.44 Å", "In": "8 Y at 3.28 Å and 4 Hf at 3.44 Å [cuboctahedron]", "N": "2 Hf at 2.19 Å (180° apart) and 4 Y at 2.43 Å [NHf₂Y₄ octahedron]"}, "lowest_mixture_of_other_formulas": [{"formula": "Hf3N2", "space_group": "R-3m", "share_of_atoms": 0.333, "formation_energy_eV_per_atom": -1.608, "structure_is_from": "the Materials Project"}, {"formula": "Y3In2", "space_group": "I4/mcm", "share_of_atoms": 0.333, "formation_energy_eV_per_atom": -0.592, "structure_is_by_analogy": true}, {"formula": "Y3InN", "space_group": "Pm-3m", "share_of_atoms": 0.333, "formation_energy_eV_per_atom": -1.178, "structure_is_by_analogy": true}], "energy_above_that_mixture_meV_per_atom": 112}, "notes_on_the_results": {"notes": ["The formation energy is relative to hcp Y (ferromagnetic in r²SCAN, unlike the real metal; the moments lower that metal by about 40 meV per Y atom), hcp Hf, tetragonal In and N₂ molecules.", "The magnetic order is undecided, since the lowest states are too close to rank with confidence."]}, "run_times": {"relaxation_and_ground_state": ["The learned potential PET-MAD, first guess at the structure, which DFT may not use (5 atoms): 12 s on 4 vCPUs (Intel Xeon).", "r²SCAN single point, 11 runs: from 6 s (5 atoms, 288 k-points, light settings) to 32 s (5 atoms, 864 k-points, spin-polarised) on 4 vCPUs, summing to 3.5 min.", "r²SCAN single point, 2 runs (spin-polarised): 36 s (10 atoms, 432 k-points) and 37 s (20 atoms, 96 k-points, light settings) on 16 vCPUs (Intel Xeon).", "r²SCAN relaxation (5 atoms, 360 k-points, spin-polarised, 4 steps): 16 s on 4 vCPUs (AMD EPYC).", "r²SCAN relaxation, 2 runs (spin-polarised, 4 steps): 11 s (5 atoms, 864 k-points) and 28 s (10 atoms, 432 k-points) on 16 vCPUs (AMD EPYC).", "r²SCAN single point with band energies (5 atoms, 864 k-points, bands at 207 k-points, spin-polarised): 7 s on 16 vCPUs (AMD EPYC).", "r²SCAN single point with density of states (5 atoms, 250 k-points, 2,000-point k-mesh for the density of states, spin-polarised): 34 s on 4 vCPUs (Intel Xeon).", "r²SCAN+SOC single point with density of states (5 atoms, 250 k-points, 2,000-point k-mesh for the density of states): 22 s on 16 vCPUs (Intel Xeon).", "Together these used 56 vCPU-minutes."]}}